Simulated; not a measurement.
{"formula": "K2PdPo2", "space_group": "Immm", "property": "relaxed structure and formation energy", "method": {"name": "r²SCAN+rVV10", "program": "our DFT code", "known_error": "On compounds with a large volume per atom in our tests, it missed measured formation enthalpies by 0.06 eV per atom and volumes by 1.7% on average."}, "notes": ["A learned potential took the relaxation's first steps, and DFT finished it. No distortion of lower symmetry was looked for, except any that an order of spins or orbitals brings, so the crystal may be unstable against one.", "The values with spin–orbit coupling rest on a further run, with no atom moved. All the others leave it out. In our tests on six compounds, our DFT code and VASP differed by 0.01 eV per atom on average in the coupling's effect on the formation energy. The states at the Fermi level that it has with the coupling are averaged over about 0.1 eV.", "The hull is built from a list of measured and predicted phases of these elements, in the same method. Most of those were relaxed by a learned potential and then loosely by DFT, which in a few left the potential's cell as it was.", "In our tests the cohesive energies of 22 transition metals missed by 0.4 eV per atom on average, and a compound carries its elements' errors in proportion.", "Without spin–orbit coupling, which lowers free atoms of Tl, Pb, Bi and Po, the cohesive energy is too high.", "The density takes Po's mass number as 209.", "Our list of phases has no other structure of this formula, so none was compared.", "Nearly all the compounds of Po from which the hull is built are copies of like elements' compounds, so a missing competing phase is likelier than usual.", "Polonium has no stable isotope, so this crystal is radioactive.", "Without spin–orbit coupling, the gap in r²SCAN+rVV10 of a compound of Pb, Bi or Po can be far wider than the real one, as it is in PbTe and Bi₂Te₃.", "With spin–orbit coupling a gap in r²SCAN+rVV10 is usually too narrow, so it needn't be nearer the real one than the gap without."], "caution": "Some of these results are doubtful; see the notes after them.", "structure": {"cell": {"a": 4.09, "b": 7.976, "c": 10.449}, "sites": [["K", "4i", 0, 0, 0.2919], ["Pd", "2b", 0, 0.5, 0.5], ["Po", "4g", 0, 0.2299, 0]], "relaxed_in": "r²SCAN+rVV10", "before_relaxation": {"source": "a guess, made by putting other elements into another crystal's structure, with its cell estimated from like compounds, by learned potentials and a fit to DFT's volumes", "space_group": "Immm", "cell": {"a": 4.093, "b": 8.057, "c": 10.512}, "sites": [["K", "4i", 0, 0, 0.294], ["Pd", "2b", 0, 0.5, 0.5], ["Po", "4g", 0, 0.2302, 0]]}}, "values": {"formation_energy_eV_per_atom": -0.751, "energy_above_hull_meV_per_atom": 10, "cohesive_energy_eV_per_atom": 2.99, "band_gap_eV": 0.1, "gap_is_direct": false, "least_direct_gap_eV": 0.99, "density_g_per_cm3": 5.87, "volume_Å3_per_atom": 34.09, "magnetic_order": "none", "formation_energy_with_spin_orbit_eV_per_atom": -0.686, "band_gap_with_spin_orbit_eV": 0.0, "states_at_fermi_level_with_spin_orbit_per_eV_per_atom": 0.21, "dimensions_of_bonding": 3, "is_polar": false, "nearest_neighbours_Å": {"Pd–Po": 2.75, "K–Po": 3.56}, "neighbours": {"K": "6 Po (2 at 3.56 and 4 at 3.68 Å), 2 Pd at 3.67 Å and 2 K at 4.09 Å", "Pd": "4 Po at 2.75 Å and 4 K at 3.67 Å", "Po": "2 Pd at 2.75 Å (96° apart), 6 K (2 at 3.56 and 4 at 3.68 Å) and 1 Po at 3.67 Å"}, "lowest_mixture_of_other_formulas": [{"formula": "K5Po3", "space_group": "I4/mcm", "share_of_atoms": 0.64, "formation_energy_eV_per_atom": -1.041, "structure_is_by_analogy": true}, {"formula": "PdPo", "space_group": "P6_3/mmc", "share_of_atoms": 0.267, "formation_energy_eV_per_atom": -0.283, "structure_is_by_analogy": true}, {"formula": "Pd5Po2", "space_group": "C2/m", "share_of_atoms": 0.093, "formation_energy_eV_per_atom": -0.2, "structure_is_by_analogy": true}], "energy_above_that_mixture_meV_per_atom": 10}, "notes_on_the_results": {"notes": ["With a gap as narrow as this crystal's, r²SCAN+rVV10 can put the wrong valley lowest, as it does in Ge.", "The formation energy is relative to bcc K, fcc Pd (ferromagnetic in r²SCAN+rVV10, unlike the real metal; the moments lower that metal by about 10 meV per Pd atom) and simple cubic Po.", "The relaxed crystal is itself among the listed phases, one built by analogy with a form of K₂PdTe₂.", "No moments survive from a start with parallel spins.", "The band gap is indirect, from Γ to a point near k = (0.27, 0.49, 0). The least direct gap lies at a point near k = (0.27, 0.52, 0). Here k is in the reciprocal axes of the conventional cell.", "With spin–orbit coupling it has no gap, as the valence and conduction bands overlap by at least 0.35 eV."]}, "run_times": {"relaxation_and_ground_state": ["The learned potential PET-MAD, first guess at the structure, which DFT may not use (5 atoms): 11 s on 4 vCPUs (AMD EPYC).", "Our DFT code, r²SCAN+rVV10 single point, 6 runs (5 atoms): from 10 s (72 k-points) to 21 s (288 k-points) on 4 vCPUs, summing to 98 s.", "Our DFT code, r²SCAN+rVV10 relaxation (5 atoms, 135 k-points, 9 steps): 79 s on 4 vCPUs (AMD EPYC).", "Our DFT code, r²SCAN+rVV10 single point with band energies, 2 runs (5 atoms, 135 k-points): 14 s (bands at 17 k-points) and 23 s (bands at 149 k-points) on 4 vCPUs (AMD EPYC).", "Our DFT code, r²SCAN+rVV10+SOC single point with band energies (5 atoms, 72 k-points, bands at 13 k-points): 21 s on 16 vCPUs (AMD EPYC).", "Our DFT code, r²SCAN+rVV10+SOC single point with density of states (5 atoms, 135 k-points, 1,080-point k-mesh for the density of states): 66 s on 16 vCPUs (AMD EPYC).", "Together these used 38 vCPU-minutes."]}}